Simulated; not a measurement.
{"formula": "Hf3Ir2Sn3", "space_group": "P-62m", "property": "Mössbauer parameters", "of": {"nucleus": "193Ir"}, "method": {"name": "r²SCAN", "program": "dft", "known_error": "These runs use's own PAW data, which differ from the ground state's."}, "notes": ["Spin–orbit coupling is left out, which can move the gradients at and beside Hf, Ir and Sn. In our tests it moved some heavy elements' by next to nothing, and Bi's in Bi₂Se₃ by over half."], "structure": {"cell": {"a": 7.6, "c": 3.168}, "sites": [["Hf", "3f", 0.3919, 0, 0], ["Ir", "2d", "1/3", "2/3", 0.5], ["Sn", "3g", 0.7478, 0, 0.5]], "relaxed_in": "r²SCAN", "starting_structure": "a calculated one from the Alexandria database"}, "values": {"sites": {"Ir": {"isomer_shift_mm_per_s": 0.77, "quadrupole_splitting_mm_per_s": 1.9, "Vzz_1e21_V_per_m2": 12.3, "asymmetry": 0, "Vzz_axis": "along c"}}}, "ground_state": {"method": "r²SCAN", "program": "dft", "energy_above_hull_meV_per_atom": 77, "magnetic_order": "none"}, "notes_on_the_results": {"notes": ["The parameters are for atoms at rest. Velocities are for the γ ray of 73 keV. The splitting has the sign of eQVzz, for the ground level's tabulated quadrupole moment Q of +751 mb (Stone, IAEA, INDC(NDS)-0833, 2021).", "By Löwdin's projections in the DFT code, Ir's d orbitals hold 8.02 electrons, and dxy + dx²−y² − (dxz + dyz)/2 − dz² is +0.07, with z along the axis of Vzz. These counts move charge from anions to cations, so they compare only between sites with like neighbours, and to about 0.03 electron. A positive imbalance makes Vzz more positive, but uneven p orbitals, which aren't counted, often outweigh it.", "The isomer shift is against Ir metal, from the density at the nucleus by a straight line that is fitted to the measured shifts of 7 sites. So few sites make the known error itself unsure, and five of them are complex ions, which we calculated in salts of our own choice."]}, "run_times": {"this_property": ["r²SCAN single point with electric field gradients (8 atoms, 3,146 k-points): 52 s on 4 vCPUs (Intel Xeon).", "r²SCAN single point with electric field gradients on a coarser k-mesh as a check (8 atoms, 1,620 k-points): 53 s on 4 vCPUs (Intel Xeon).", "r²SCAN single point (8 atoms, 784 k-points): 39 s on 4 vCPUs (AMD EPYC).", "Together these used 9.6 vCPU-minutes."]}}